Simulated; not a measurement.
{"formula": "CaMgNiH4", "space_group": "P2_13", "property": "effective masses", "method": {"name": "r²SCAN without spin–orbit coupling or phonons, as the bare bands' conductivity masses, averaged over each edge's carriers at 300 K", "program": "The DFT code and BoltzTraP2 26.3.1", "known_error": "We have no test on the edges of a gap that may lie between d levels, whose masses depend strongly on the functional."}, "notes": ["The distance to the next band is the least at one k-point, among the states within 0.1 eV of the edge.", "Coordinates of k are in the reciprocal axes of the conventional cell.", "The remaining notes are on the crystal's structure and ground state.", "The gap in r²SCAN is typically 20 to 30% too narrow, by our tests."], "caution": "Some of these results are doubtful; see the notes after them.", "values": {"electron_mass_mₑ": 2.5, "electron_density_of_states_mass_mₑ": 8.7, "effective_density_of_conduction_states_at_300_K_per_cm3": 6.4e+20, "conduction_bottom_at": "near k = (0.27, 0, 0)", "distance_to_the_next_conduction_band_eV": 0.0, "hole_mass_mₑ": 1.9, "hole_density_of_states_mass_mₑ": 10, "effective_density_of_valence_states_at_300_K_per_cm3": 8.1e+20, "valence_top_at": "near k = (0.4, 0.4, 0)", "distance_to_the_next_valence_band_eV": 0.0}, "structure": {"cell": {"a": 6.697}, "sites": [["Ca", "4a", 0.3212, 0.3212, 0.3212], ["Mg", "4a", 0.6643, 0.6643, 0.6643], ["Ni", "4a", 0.0461, 0.0461, 0.0461], ["H", "4a", 0.9103, 0.9103, 0.9103], ["H", "12b", 0.0483, 0.561, 0.2407]], "relaxed_in": "r²SCAN", "starting_structure": "a calculated one from the Materials Project"}, "ground_state": {"method": "r²SCAN", "program": "dft", "energy_above_hull_meV_per_atom": 0, "magnetic_order": "none"}, "notes_on_the_results": {"notes": ["HSE06 puts the valence top at M, so the holes' masses may differ from these."]}, "run_times": {"this_property": ["r²SCAN single point with band energies, 2 runs (28 atoms, 32 k-points): 11 s (bands at 2 k-points) and 21 s (bands at 22 k-points) on 4 vCPUs (AMD EPYC).", "r²SCAN single point with band energies, 5 runs (28 atoms, 32 k-points): from 28 s (bands at 139 k-points) to 64 s (bands at 320 k-points) on 16 vCPUs (AMD EPYC), summing to 3.6 min.", "BoltzTraP2, band interpolation and Boltzmann transport (28 atoms, 12 bands, 493 irreducible k-points): 19 s on 4 vCPUs (AMD EPYC).", "Together these used 62 vCPU-minutes."]}}